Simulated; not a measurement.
{"formula": "BaPt4B", "space_group": "P6/mmm", "property": "plasma frequency and Fermi velocity", "method": {"name": "r²SCAN", "program": "The DFT code and BoltzTraP2 26.3.1", "known_error": "In our tests on 28 metals, its plasma frequencies missed the measured ones by 13% in the median and were mostly too high, most of all in the magnets Fe and FeSn, at 1.7 and 2.6 times the measured."}, "notes": ["BoltzTraP2 interpolated the bands from 560 irreducible k-points. The sums over the Fermi surface are at 300 K, without spin–orbit coupling. The plasma frequency is Drude's, unscreened. All electrons are taken to have one mean free path λ, which isn't calculated. Correlations that make electrons heavier are left out."], "structure": {"cell": {"a": 5.672, "c": 7.479}, "sites": [["Ba", "1a", 0, 0, 0], ["Ba", "1b", 0, 0, 0.5], ["Pt", "2c", "1/3", "2/3", 0], ["Pt", "6i", 0.5, 0, 0.3025], ["B", "2d", "1/3", "2/3", 0.5]], "relaxed_in": "r²SCAN", "starting_structure": "a calculated one, made by putting other elements into a structure from the Materials Project or the Crystallography Open Database and relaxing it with the learned potential PET-OMat"}, "values": {"plasma_frequency_eV": 3.33, "rms_fermi_velocity_1e5_m_per_s": 4.43, "resistivity_times_mean_free_path_1e-16_ohm_m2": 21.3, "lowest_plasma_frequency_eV": 2.51, "highest_plasma_frequency_eV": 4.55, "resistivity_times_mean_free_path_along_best_axis_1e-16_ohm_m2": 11.8, "resistivity_times_mean_free_path_along_worst_axis_1e-16_ohm_m2": 35.8}, "ground_state": {"method": "r²SCAN", "program": "dft", "energy_above_hull_meV_per_atom": 0, "magnetic_order": "none"}, "notes_on_the_results": {"notes": ["The plasma frequency is 2.51 eV in the ab plane and 4.55 along c, with a root mean square of 3.33. On their own k-mesh, these sums have 0.38 states per eV and atom at the Fermi level.", "The resistivity times λ is 35.8 × 10⁻¹⁶ Ω m² in the ab plane and 11.8 along c, with a harmonic mean of 21.3."]}, "run_times": {"this_property": ["r²SCAN single point with band energies (12 atoms, 294 k-points, bands at 40 k-points): 21 s on 4 vCPUs (AMD EPYC).", "r²SCAN single point with band energies, 6 runs (12 atoms, 294 k-points): from 10 s (bands at 95 k-points) to 32 s (bands at 320 k-points) on 16 vCPUs, summing to 2.3 min.", "BoltzTraP2, band interpolation and Boltzmann transport, 4 runs (12 atoms, 7 bands): from 5 s (40 irreducible k-points) to 7 s (560 irreducible k-points) on 4 vCPUs (Intel Xeon), summing to 23 s.", "Together these used 39 vCPU-minutes."]}}